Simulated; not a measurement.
{"formula": "Ba2ZnWO6", "space_group": "Fm-3m", "property": "an insulator's optical gap, which is its quasiparticle gap less the exciton's binding", "method": {"name": "G₀W₀ with the Bethe–Salpeter equation, starting from the crystal as relaxed in r²SCAN", "program": "dft", "as_run": ["Optical gap by G₀W₀ and the Bethe–Salpeter equation, in the DFT code, from r²SCAN's states on its structure from r²SCAN. Spin–orbit coupling, phonons and the ions' screening are left out."], "by_quantity": ["optical gap: G₀W₀ and the Bethe–Salpeter equation, for the lowest exciton, which may be dark or indirect"], "in_general": "The lowest singlet exciton's binding energy is taken off G₀W₀'s gap from r²SCAN, which copper can make 1 eV too low. Spin–orbit coupling, phonons and the ions' screening are left out. The result missed 45 measured optical gaps above 3 eV by 0.4 eV on average, against HSE06's 0.8. It was 0.3 eV too high in d⁰ and f⁰ oxides under 5 eV, probably partly because our basis is incomplete, and averaged 0.3 too low above 5 eV. The DFT code calculates the quasiparticle levels and solves the equation. Our own scripts extrapolate both in k-points and basis, subtract the binding from the gap, and use the Wannier–Mott formula for an exciton that is too wide.", "caveats": ["No parameter was fitted to measurement, but r²SCAN is G₀W₀'s usual start here because it came nearest to measured gaps in tests, which may have included this crystal."]}, "notes": ["Optical gap by G₀W₀ and the Bethe–Salpeter equation, in the DFT code, from r²SCAN's states on its structure from r²SCAN. Spin–orbit coupling, phonons and the ions' screening are left out."], "structure": {"cell": {"a": 8.126}, "sites": [["Ba", "8c", 0.25, 0.25, 0.25], ["Zn", "4a", 0, 0, 0], ["W", "4b", 0.5, 0.5, 0.5], ["O", "24e", 0.2627, 0, 0]], "relaxed_in": "r²SCAN", "starting_structure": "a calculated one from the Materials Project"}, "values": {"optical_gap_by_G₀W₀_and_the_Bethe–Salpeter_equation_in_eV": 3.9, "energy_of_the_lowest_direct_exciton_by_G₀W₀_and_the_Bethe–Salpeter_equation_in_eV": 3.95, "excess_of_the_least_direct_gap_over_the_band_gap_by_G₀W₀_before_the_exciton_in_eV": 0.06, "binding_energy_of_the_exciton_that_the_optical_gap_counts_in_eV": 0.9, "band_gap_by_G₀W₀_before_the_exciton_in_eV": 4.8, "is_found_to_have_a_dark_or_weak_lowest_exciton_with_no_bright_line_within_0.4_eV_(counted_as_no_if_its_brightness_isn't_calculated)": false}, "notes_on_the_results": {"notes": ["Band gap by G₀W₀: 4.80 eV, indirect, from Γ to X. The least direct gap is 4.85 eV, at X. Other k-points, in another valley or along a flat band, lie so near an edge in energy that whether the gap is direct is too close to tell. Taken at face value, the valence band is 0.01 eV lower at a point near k = (0.71, 0, 0) than at Γ. In r²SCAN the valence-band top lies elsewhere, at a point near k = (0.44, 0.44, 0.05). G₀W₀ puts the band there 0.17 eV below its own top. Here k is in the reciprocal axes of the conventional cell.", "On r²SCAN's bands, all moved by one shift, the equation binds the lowest singlet exciton by 1.04 eV below the least direct gap, with an electronic permittivity of 4.24 in the random-phase approximation, after numerical corrections to the 1.04 and 1.04 eV that meshes of 64 and 128 k-points give. On G₀W₀'s own levels, by a run on a coarse mesh, that becomes 0.90 eV.", "The lowest singlet is dark, with an oscillator strength under 0.0001 per nm³. It sets the optical gap all the same, since it can still absorb a little, by itself or with a phonon. The first bright line lies about 390 meV above it.", "Optical gap: 3.90 eV, with a numerical error of about 0.07 eV. The binding energy is taken off the band gap, which lies a little under the least direct one."], "on_the_method": {"uncertainty_of_the_calculation": {"optical gap": "0.07 eV"}}}, "run_times": {"this_calculation": ["G₀W₀@r²SCAN quasiparticle energies with their ground state, 5 runs (10 atoms): from 20 s (16 k-points, 346 bands, 100 eV screening cutoff) to 4.8 min (4 k-points, 1,329 bands, 260 eV screening cutoff) on 4 vCPUs, summing to 10 min.", "G₀W₀@r²SCAN quasiparticle energies with their ground state (10 atoms, 4 k-points, 2,489 bands, 400 eV screening cutoff): 4.9 min on 16 vCPUs (Intel Xeon).", "r²SCAN single point with band energies, 5 runs (10 atoms): from 4 s (4×4×4 k-mesh, bands at 4 k-points) to 11 s (7×7×7 k-mesh, bands at 53 k-points) on 4 vCPUs, summing to 30 s.", "r²SCAN DFPT permittivity and Born charges with their ground state (10 atoms, 5×5×5 k-mesh): 40 s on 4 vCPUs (Intel Xeon).", "BSE@r²SCAN singlet and triplet excitons with their ground state and RPA screening, 4 runs (10 atoms): from 9 s (4×4×4 k-mesh, 14 valence and 6 conduction bands, 108 empty bands in the screening, 50 eV screening cutoff) to 43 s (4×4×4 k-mesh, 25 valence and 20 conduction bands, 352 empty bands in the screening, 110 eV screening cutoff) on 16 vCPUs (AMD EPYC), summing to 94 s.", "BSE@G₀W₀@r²SCAN singlet exciton with its quasiparticle energies and ground state (10 atoms, 4×4×4 k-mesh, 14 valence and 6 conduction bands, 305 empty bands in the screening, 100 eV screening cutoff): 33 s on 16 vCPUs (AMD EPYC).", "r²SCAN+SOC single point with band energies (10 atoms, 4×4×4 k-mesh, with a search for the band edges over many further k-points): 15 s on 16 vCPUs (AMD EPYC).", "Together these used 2.7 vCPU-hours."]}}